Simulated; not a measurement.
{"formula": "CuGa2AsSe2", "space_group": "I-4m2", "property": "point defect", "of": {"defect": "Se on As's site"}, "method": {"name": "HSE06 supercell at one k-point, with the atoms held where r²SCAN left them after a search in PBEsol, and corrected for its size", "program": "VASP 6.6.1, with our DFT code for the band gap and the permittivities, and pydefect 0.10.1 for the correction", "known_error": "This sort of defect wasn't checked systematically, but donors' levels deeper than 0.1 eV were 0.3 eV from measured ones on average, and anion vacancies' 0.5 eV."}, "notes": ["Charges from +1 to −1 were calculated, in a supercell of 54 atoms whose images lie 11.9 Å apart. There, at one mean-value k-point, away from Γ, VASP relaxed nine defect structures with PBEsol, and then, with r²SCAN, the best at each charge that the defect held. A relaxation stops, often at its first step in the second functional, once it is predicted to gain under 4 meV more in the first or 8 meV in the second, and that gain is counted. One that runs out of steps may have up to 50 meV left. The size correction (after Kumagai and Oba) uses a static permittivity of 11.2 to 12.2 by axis, from our DFT code's perturbation theory with r²SCAN. That functional gives this crystal a direct gap of only 0.19 eV, so the permittivity is a rough one, from a coarse k-mesh that avoids the points of high symmetry.", "A shallow level's depth isn't the hybrid's own, since the model takes its mass and permittivity from the study in r²SCAN.", "The remaining notes are on the crystal's structure and ground state.", "r²SCAN puts Cu's and Ag's filled d levels too high, so such a compound's gap is typically 0.6 to 1.1 eV too narrow, and can close."], "caution": "Some of these results are doubtful; see the notes after them.", "values": {"host_band_gap_eV": 0.89, "stable_charges": [1, 0], "transition_levels": [{"charges": "+1/0", "above_valence_band_eV": 0.89, "below_conduction_band_eV": 0.0, "kind": "shallow donor"}]}, "structure": {"cell": {"a": 3.963, "c": 16.921}, "sites": [["Cu", "2a", 0, 0, 0], ["Ga", "4e", 0, 0, 0.3337], ["As", "2c", 0, 0.5, 0.25], ["Se", "4f", 0, 0.5, 0.5803]], "relaxed_in": "r²SCAN", "starting_structure": "a calculated one, made by putting other elements into a structure from the Materials Project or the Crystallography Open Database and relaxing it with the learned potential PET-OMat"}, "ground_state": {"method": "r²SCAN", "program": "our DFT code", "energy_above_hull_meV_per_atom": 12, "magnetic_order": "none"}, "notes_on_the_results": {"notes": ["VASP then ran HSE06 on two of the defect's structures and on the perfect cell, with the atoms held. Those are the states that were stable in r²SCAN or might become so, and the hybrid hasn't tested any other charge. The valence-band top is the perfect cell's highest level, moved by r²SCAN's step from its k-point to the true top, and the gap of 0.9 eV is HSE06's by our DFT code.", "As the Fermi level rises through the gap, the defect's charge goes from +1 to 0. (+1/0) is shallow: no deeper state of its electron was found, and a hydrogen-like model with a calculated band mass of 0.086 free-electron masses binds it by under 0.01 eV. No negative state was found to be stable in the gap.", "Counting from the valence-band top, the study from r²SCAN's energies, in the same gap, has (+1/0) shallow, under 0.01 eV from the conduction-band bottom by a hydrogen-like model.", "At a charge of +1, it has 4 Ga at 2.54 Å, where As had 4 Ga at 2.44 Å.", "With so narrow a gap in r²SCAN the bands are far from parabolic, so the band mass is rough, and so is a shallow level's depth. Only the nearest neighbours are listed, so longer bonds may be left out."]}, "run_times": {"this_property": ["Our DFT code, r²SCAN single point (6 atoms, 64 k-points): 6 s on 4 vCPUs (AMD EPYC).", "Our DFT code, HSE06 single point with band energies, 2 runs (6 atoms, 147 k-points): 45 s (bands at 1 k-point) and 72 s (bands at 3 k-points) on 16 vCPUs (AMD EPYC).", "Our DFT code, HSE06 single point (6 atoms, 147 k-points): 40 s on 16 vCPUs (AMD EPYC).", "Our DFT code, r²SCAN single point with band energies (6 atoms, 144 k-points, bands at 4 k-points): 8 s on 4 vCPUs (AMD EPYC).", "Our DFT code, r²SCAN DFPT permittivity and Born charges with their ground state (6 atoms, 64 k-points): 4.4 min on 4 vCPUs (AMD EPYC).", "Our DFT code, r²SCAN DFPT Γ-point phonons with their ground state (6 atoms, 64 k-points): 14 min on 4 vCPUs (AMD EPYC).", "pydefect, finite-size charge corrections, 10 runs: 2 to 3 s each on 4 vCPUs, summing to 24 s.", "Its runs, timed or not, include those on the perfect crystal, and the semilocal search for the defect's structures."]}}